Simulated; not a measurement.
{"formula": "NaLaNiH6", "space_group": "P3m1", "property": "magnetic ground state among collinear orders", "method": {"name": "r²SCAN", "program": "dft", "known_error": "On insulators without a U in our tests, it told rightly whether a magnet has a net moment or is an antiferromagnet in 124 of 135, missed measured ordered moments by 0.4 μB on average, and gave an order to 9 of 22 that really have none. Its competing phases and elements may have used any of our builds. Put on one zero, their energies agreed within 0.13 meV per atom in nine of ten, but about one magnetic run in fifty ended in another state."}, "notes": ["The moments are spins alone, and a site's is that within a sphere whose radius is about 0.4 of its atom's shortest bond."], "caution": "Some of these results are doubtful; see the notes after them.", "structure": {"cell": {"a": 4.921, "c": 4.199}, "sites": [["Na", "1a", 0, 0, 0], ["La", "1b", "1/3", "2/3", 0.4925], ["Ni", "1c", "2/3", "1/3", 0.7835], ["H", "3d", 0.4987, 0.5013, 0.9887], ["H", "3d", 0.8234, 0.1766, 0.5515]], "relaxed_in": "r²SCAN", "starting_structure": "a calculated one from the Alexandria database"}, "values": {"magnetic_order": "antiferromagnetic", "kind_of_order_is_decided_in_this_method": true, "net_moment_μB_per_formula_unit": 0.0, "site_moments_μB": {"La": 0.0, "Ni": [1.0, -1.0]}, "list_of_orders": [{"order": "the ground state's order (spins opposed in half of the Ni–Ni pairs at 4.20 Å and 2/3 at 4.92 Å)", "energy_meV_per_magnetic_atom": -155}, {"order": "spins opposed in all of the Ni–Ni pairs at 4.20 Å and 2/3 at 4.92 Å", "energy_meV_per_magnetic_atom": -151}, {"order": "spins opposed in none of the Ni–Ni pairs at 4.20 Å and 2/3 at 4.92 Å", "energy_meV_per_magnetic_atom": -150}, {"order": "spins opposed in all of the Ni–Ni pairs at 4.20 Å and none at 4.92 Å", "energy_meV_per_magnetic_atom": -29}, {"order": "parallel spins", "energy_meV_per_magnetic_atom": 0}]}, "ground_state": {"method": "r²SCAN", "program": "dft", "energy_above_hull_meV_per_atom": 55}, "notes_on_the_results": {"notes": ["By their coarse meshes of k-points, the list's energies can be several meV off.", "Spins are opposed in half of the Ni–Ni pairs at 4.20 Å and in 2/3 at 4.92 Å.", "This is the lowest state found from 11 collinear starts. The list's distances and energies, per Ni, are from rougher runs with fewer k-points, on one structure close to the final one. With the two compared states relaxed and with the full k-points, this state lies 152 meV per Ni below parallel spins. In the list, the states at −150 and 0 are metals.", "By our own fit to the orders' energies, the couplings compete. So a non-collinear order, which this search leaves out, is likely to be lower.", "In its magnetic order, a distortion strains the crystal by up to 0.4% and shifts atoms by up to 0.03 Å, which is averaged out in the structure that is given.", "Without a U, the gap in r²SCAN of a compound with moments on an open d shell can be several times too narrow."]}}